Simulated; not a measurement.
{"formula": "In2V2O7", "space_group": "Cm", "property": "vacancy", "of": {"defect": "In vacancy", "charge": 0}, "method": {"name": "r²SCAN+U (U = 1 eV on V) supercell, relaxed in a fixed cell", "program": "dft", "known_error": ""}, "notes": ["Only the neutral defect was calculated, though in a crystal with a gap a charged one may cost less.", "The remaining notes are on the crystal's structure and ground state.", "The crystal's structure is within 0.1 Å of space group C2/m.", "r²SCAN+U can choose the wrong magnetic order, or give one to a crystal that really has none.", "A U can give moments to a compound with one d electron that really has none, as it does the metal SrVO₃, and VO₂, whose ions really pair.", "With a U, an order of the d orbitals can distort a crystal far more than it really does."], "caution": "Some of these results are doubtful; see the notes after them.", "values": {"formation_energy_with_its_atom_put_in_its_element_eV": null, "element_as": null, "change_of_net_moment_muB": null}, "structure": {"cell": {"a": 6.355, "b": 9.128, "c": 5.142, "beta": 100.13}, "sites": [["In", "4b", 0, 0.187, 0], ["V", "2a", 0.2478, 0, 0.6016], ["V", "2a", 0.7478, 0, 0.397], ["O", "2a", 0.0725, 0, 0.2741], ["O", "2a", 0.5008, 0, 0.5006], ["O", "2a", 0.9277, 0, 0.7229], ["O", "4b", 0.2301, 0.3325, 0.2127], ["O", "4b", 0.2712, 0.1662, 0.7982]], "relaxed_in": "r²SCAN+U (U = 1 eV on V)", "starting_structure": "a calculated one from the Alexandria database"}, "ground_state": {"method": "r²SCAN+U", "program": "dft", "energy_above_hull_meV_per_atom": 26, "magnetic_order": "ferromagnetic", "kind_of_order_is_decided_in_this_method": false}, "notes_on_the_results": {"notes": ["Those differ slightly, which adds to the error of any difference between the runs, and can by itself fail a check.", "Its energy isn't settled. It changes the moments of atoms over 5.0 Å away by up to 0.4 μB, so the supercell has left the crystal's magnetic state. In a supercell of 66 atoms that repeats every 10.3 Å, the calculation gave 2.48 eV for the vacancy, against tetragonal In (space group I4/mmm). The vacancy is set against the supercell relaxed without it, which lies 0.03 eV under the undistorted crystal. The cell's net moment changed by −3.00 μB. A lone vacancy's energy in this crystal may be very different, so nothing here counts as a value. A learned potential (PET-OMat) gave DFT its first guess. Four further starting structures for DFT had a new bond between two of the vacancy's anions, or one anion moved into the empty site. One of the second kind gave the lowest form. Its lead over the other forms may include the crystal's own gain.", "The remaining notes are on the crystal's structure and ground state.", "The crystal's relaxation began in space group C2/m with 11 atoms in the primitive cell, and didn't keep that symmetry.", "The magnetic order is undecided, since the lowest states are too close to rank with confidence.", "The gap depends on the order: in r²SCAN+U and on the same k-points, another state, with opposed spins and no net moment, has a gap that is 0.28 eV wider."]}, "run_times": {"this_property": ["The learned potential PET-OMat, relaxations of a supercell with a vacancy (65 atoms, 1 defect position): 1.7 min on 16 vCPUs (AMD EPYC).", "r²SCAN+U relaxation in a fixed cell, 19 runs (3×3×3 k-mesh, spin-polarised): from 2.1 min (66 atoms, 7 steps) to 62 min (65 atoms, 38 steps) on 16 vCPUs, summing to 7.1 h.", "r²SCAN+U single point, 2 runs (11 atoms, spin-polarised): 52 s (162 k-points) and 96 s (384 k-points) on 4 vCPUs (Intel Xeon 6975P-C).", "r²SCAN+U single point, 3 runs (4×4×4 k-mesh, spin-polarised): from 1.9 min (65 atoms) to 7.6 min (66 atoms) on 16 vCPUs, summing to 11 min.", "r²SCAN+U relaxation in a fixed cell (65 atoms, 3×3×3 k-mesh, spin-polarised, 23 steps): 2.3 h on 16 vCPUs (Intel Xeon).", "Together these used 154 vCPU-hours.", "Its runs, timed or not, include those on the perfect crystal, but not any shared ones behind its element's energy."]}}